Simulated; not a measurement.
{"formula": "Ni3Pd2Ga8", "space_group": "Cmmm", "property": "orbital make-up of the electronic states", "method": {"name": "r²SCAN, with Löwdin's projections of the states", "program": "our DFT code", "known_error": "In our tests on 61 crystals, our DFT code and VASP agreed within 0.05 eV on a centre and 1 point on a share nine times in ten, but another choice of orbitals often changes a share by 10 to 60% of itself, and typically moves a centre by 0.1 eV, or by 0.3 for an early metal's d and 0.7 for a metal's p."}, "notes": ["Our DFT code projects the states on free atoms' orbitals, made orthogonal by Löwdin's method, and our own script averages over energy, so counts and shares are approximate.", "A shell's centre is the mean energy of the middle 80% of its filled states, over all its element's atoms, and its marks are the means around their 10% and 90% points. Its count includes its share of the bonds, so a formally empty shell has one too.", "Energies are from the Fermi level, and states are counted down to −12 eV, or −17 for Ga 4s and Ga 4p. A shell may have gaps between its marks, so its centre is a mean and needn't be a level. Weight in a distant band can pull a mark far out, and the centre too.", "Densities of states are of both spins, and are converged to about 5%, except beside narrow peaks and in dips. Those at the Fermi level are averaged over about 0.1 eV, so beside a steep edge they take in its tail.", "The rest of the states lies in shells that aren't named, such as most elements' outer s, or in no orbital, as between the atoms. Most metals' empty p shells aren't projected on, so their neighbours' counts and shares take in part of that weight."], "values": {"filled_shells": {"Ni 3d": {"electrons_per_atom": 8.9, "centre_eV": -2.34, "lower_mark_eV": -3.9, "upper_mark_eV": -1.2}, "Pd 4d": {"electrons_per_atom": 9.2, "centre_eV": -4.06, "lower_mark_eV": -5.8, "upper_mark_eV": -2.4}, "Ga 4s": {"electrons_per_atom": 1.1, "centre_eV": -7.11, "lower_mark_eV": -10.1, "upper_mark_eV": -2.5}, "Ga 4p": {"electrons_per_atom": 2.1, "centre_eV": -4.08, "lower_mark_eV": -8.7, "upper_mark_eV": -0.8}}, "states_at_the_fermi_level_per_eV_per_atom": 0.35, "mean_states_per_eV_per_atom_in_ranges_from_the_fermi_level": {"−1.5 to 0 eV": 0.44, "−0.3 to 0 eV": 0.34, "0 to 0.3 eV": 0.38, "0 to 1.5 eV": 0.31}, "shares_at_the_fermi_level_percent": {"Ga 4p": 45, "Ni 3d": 31, "Ga 4s": 11, "Pd 4d": 7, "the rest": 5}, "states_at_the_fermi_level_per_eV_per_atom_of_its_element": {"Ni 3d": 0.48, "Pd 4d": 0.17, "Ga 4s": 0.064, "Ga 4p": 0.26}}, "structure": {"cell": {"a": 7.989, "b": 12.176, "c": 4.006}, "sites": [["Ni", "2a", 0, 0, 0], ["Ni", "4h", 0.2394, 0, 0.5], ["Pd", "4i", 0, 0.2521, 0], ["Ga", "4j", 0, 0.1257, 0.5], ["Ga", "4j", 0, 0.3881, 0.5], ["Ga", "8p", 0.2434, 0.3818, 0]], "relaxed_in": "r²SCAN", "starting_structure": "a calculated one from the Alexandria database"}, "ground_state": {"method": "r²SCAN", "program": "our DFT code", "energy_above_hull_meV_per_atom": 63, "magnetic_order": "none"}, "notes_on_the_results": {"notes": ["Within 1.5 eV of the Fermi level the density of states, per eV and atom and averaged over about 0.1 eV, is highest (0.73) at the lower end of that range. Within 1.5 eV of the Fermi level it is lowest (0.26) at the upper end of that range."]}, "run_times": {"this_property": ["Our DFT code, r²SCAN single point with density of states (13 atoms, 324 k-points, 1,600-point k-mesh for the density of states): 51 s on 16 vCPUs (Intel Xeon)."]}}